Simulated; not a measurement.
{"formula": "HgCd2S3", "space_group": "Cc", "property": "relaxed structure and formation energy", "method": {"name": "r²SCAN+rVV10", "program": "dft", "known_error": "On compounds with a large volume per atom in our tests, it missed measured formation enthalpies by 0.06 eV per atom and volumes by 1.7% on average. Its competing phases and elements may have used one too. Put on one zero, their energies agreed within 0.13 meV per atom in nine of ten, but about one magnetic run in fifty ended in another state."}, "notes": ["A learned potential took the relaxation's first steps, and DFT finished it. No distortion of lower symmetry was looked for, except any that an order of spins or orbitals brings, so the crystal may be unstable against one.", "The values with spin–orbit coupling rest on a further run, with no atom moved. All the others leave it out.", "The hull is built from a list of measured and predicted phases of these elements, in the same method. Most of those were relaxed by a learned potential and then loosely by DFT, which in a few left the potential's cell as it was.", "A label such as Cd1 counts that element's sites, in the structure's order.", "The formation energy is relative to solid Hg, hcp Cd and orthorhombic S₈.", "Our list of phases has no other structure of this formula, so none was compared.", "Without spin–orbit coupling, a narrow gap in r²SCAN+rVV10 of a compound of Sb, Te, Hg or Tl can be too wide as well as too narrow."], "structure": {"cell": {"a": 7.182, "b": 12.436, "c": 7.188, "beta": 109.53}, "sites": [["Hg", "4a", 0, 0.0841, 0], ["Cd", "4a", 0.0001, 0.25, 0.5002], ["Cd", "4a", 0.4985, 0.0829, 0.5002], ["S", "4a", 0.3729, 0.4159, 0.123], ["S", "4a", 0.3739, 0.2483, 0.6266], ["S", "4a", 0.3774, 0.0837, 0.1266]], "relaxed_in": "r²SCAN+rVV10", "before_relaxation": {"source": "a calculated one from the Alexandria database", "space_group": "Cc", "cell": {"a": 7.285, "b": 12.619, "c": 7.29, "beta": 109.52}, "sites": [["Hg", "4a", 0, 0.0844, 0], ["Cd", "4a", 0.0003, 0.2502, 0.5], ["Cd", "4a", 0.4992, 0.0828, 0.5], ["S", "4a", 0.3732, 0.4157, 0.1225], ["S", "4a", 0.3739, 0.248, 0.6264], ["S", "4a", 0.3778, 0.0836, 0.1265]]}}, "values": {"formation_energy_eV_per_atom": -0.586, "energy_above_hull_meV_per_atom": 18, "cohesive_energy_eV_per_atom": 2.69, "band_gap_eV": 0.89, "gap_is_direct": true, "least_direct_gap_eV": 0.89, "density_g_per_cm3": 5.72, "volume_Å3_per_atom": 25.22, "magnetic_order": "none", "formation_energy_with_spin_orbit_eV_per_atom": -0.589, "band_gap_with_spin_orbit_eV": 0.88, "least_direct_gap_with_spin_orbit_eV": 0.88, "dimensions_of_bonding": 3, "is_polar": true, "nearest_neighbours_Å": {"Cd–S": 2.53, "Hg–S": 2.55}, "neighbours": {"Hg": "4 S (2 at 2.55 and 2 at 2.56 Å) [HgS₄ tetrahedron]", "Cd1": "4 S at 2.53 Å [CdS₄ tetrahedron]", "Cd2": "4 S at 2.53 Å [CdS₄ tetrahedron]", "S1": "2 Cd at 2.53 Å and 2 Hg at 2.55 and 2.56 Å", "S2": "3 Cd at 2.53 Å and 1 Hg at 2.56 Å", "S3": "3 Cd at 2.53 Å and 1 Hg at 2.55 Å"}, "lowest_mixture_of_other_formulas": [{"formula": "CdS", "space_group": "P6_3mc", "share_of_atoms": 0.667, "formation_energy_eV_per_atom": -0.786, "structure_is_from": "the Materials Project"}, {"formula": "HgS", "space_group": "P3_221", "share_of_atoms": 0.333, "formation_energy_eV_per_atom": -0.242, "structure_is_from": "the Materials Project"}], "energy_above_that_mixture_meV_per_atom": 18}, "notes_on_the_results": {"notes": ["Through its 4 S, Hg shares corners with 2 Hg (Hg–S–Hg 109°) and 10 Cd. Through its 4 S, each Cd shares corners with 5 Hg and 7 Cd (Cd–S–Cd 110°).", "The relaxed crystal is itself among the listed phases, one from Alexandria.", "No moments survive from a start with parallel spins.", "The band gap is direct, at Γ."]}, "run_times": {"relaxation_and_ground_state": ["The learned potential PET-MAD, first guess at the structure, which DFT may not use (12 atoms): 12 s on 4 vCPUs (Intel Xeon).", "r²SCAN+rVV10 single point, 2 runs (12 atoms): 13 s (36 k-points) and 27 s (32 k-points, spin-polarised) on 4 vCPUs (AMD EPYC).", "r²SCAN+rVV10 single point, 2 runs (12 atoms): 11 s (135 k-points) and 13 s (192 k-points) on 16 vCPUs (AMD EPYC).", "r²SCAN+rVV10 relaxation (12 atoms, 4×4×4 k-mesh, 5 steps): 13 s on 16 vCPUs (AMD EPYC).", "r²SCAN+rVV10 single point with band energies (12 atoms, 84 k-points, bands at 150 k-points): 23 s on 16 vCPUs (AMD EPYC).", "r²SCAN+rVV10 single point with band energies (12 atoms, 84 k-points, bands at 5 k-points): 25 s on 4 vCPUs (AMD EPYC).", "r²SCAN+rVV10+SOC single point with band energies (12 atoms, 36 k-points, bands at 11 k-points): 22 s on 16 vCPUs (AMD EPYC).", "Together these used 27 vCPU-minutes."]}}